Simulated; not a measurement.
{"formula": "Ca3GeO", "space_group": "Pm-3m", "property": "point defect", "of": {"defect": "Fe on Ca's site"}, "method": {"name": "HSE06 supercell at one k-point, with the atoms held where r²SCAN left them after a search in PBEsol, and corrected for its size", "program": "VASP 6.6.1, with our DFT code for the band gap and the permittivities, our DFT code for the step to the valence-band top, and pydefect 0.10.1 for the correction", "known_error": "Twelve levels of V to Ni in five semiconductors, none an oxide or halide, lay 0.2 eV too near the valence band on average and up to 0.75. Any check of this hybrid's levels against measurement, here or in the notes, used r²SCAN's step from the supercell's highest filled level to the valence-band top. None was repeated with the hybrid's own step, which is used here. That step is calculated in our DFT code, and is taken to be the same in VASP."}, "notes": ["Charges from +4 to −2 were calculated, in a supercell of 50 atoms whose images lie 10.5 Å apart. There, at one mean-value k-point, away from Γ, VASP relaxed 35 defect structures with PBEsol, and then, with r²SCAN, the best at each charge that the defect held. A relaxation stops, often at its first step in the second functional, once it is predicted to gain under 4 meV more in the first or 8 meV in the second, and that gain is counted. One that runs out of steps may have up to 50 meV left. The size correction (after Kumagai and Oba) uses a static permittivity of 31, from our DFT code's perturbation theory with r²SCAN. That functional gives this crystal a direct gap of only 0.24 eV, so the permittivity is a rough one, from a coarse k-mesh that avoids the points of high symmetry.", "Where Fe has a partly filled d or f shell, its levels are less sure, since its structures and spins are r²SCAN's, and a hybrid too can misplace such a shell.", "An electron that might trap itself beside it wasn't sought. Places off the site weren't searched at a charge of 0, and so small an ion may lie lower at one. Only the nearest neighbours are listed, so longer bonds may be left out.", "The remaining notes are on the crystal's structure and ground state.", "A measured crystal that otherwise matches it is reported with a distortion to a lower symmetry, which the calculated one lacks."], "caution": "Some of these results are doubtful; see the notes after them.", "structure": {"cell": {"a": 4.705}, "sites": [["Ca", "3c", 0, 0.5, 0.5], ["Ge", "1a", 0, 0, 0], ["O", "1b", 0.5, 0.5, 0.5]], "relaxed_in": "r²SCAN", "starting_structure": "a calculated one from the Materials Project"}, "values": {"host_band_gap_eV": 0.49, "stable_charges": [0, -1], "transition_levels": [{"charges": "0/-1", "above_valence_band_eV": 0.29, "below_conduction_band_eV": 0.19}]}, "ground_state": {"method": "r²SCAN", "program": "our DFT code", "energy_above_hull_meV_per_atom": 0, "magnetic_order": "none"}, "notes_on_the_results": {"notes": ["VASP then ran HSE06 on three of the defect's structures and on the perfect cell, with the atoms held. Those are the states that were stable in r²SCAN or might become so, and the hybrid hasn't tested any other charge. The valence-band top is the perfect cell's highest level, moved by HSE06's own step from its k-point to the true top, and the gap of 0.5 eV is HSE06's by our DFT code. The step from the perfect cell's highest filled level to the valence-band top is 0.68 eV, by two HSE06 runs in our DFT code on r²SCAN's structures: the perfect supercell at its one k-point, and the crystal's own cell on a k-mesh. Having only one k-point shifts that level, usually downwards through the exact exchange, and counting the step from it cancels that error.", "As the Fermi level rises through the gap, the defect's charge goes from 0 to −1. (0/−1) lies 0.29 eV above the valence-band top and 0.19 eV below the conduction-band bottom. No positive state was found to be stable in the gap.", "Counting from the valence-band top, the study from r²SCAN's energies, in the same gap, has (0/−1) at 0.10 eV.", "At a charge of 0, with four unpaired electrons and 94% of the atoms' spin on one Fe, it has 2 O at 2.17 Å and 4 Ge at 3.32 Å, where Ca had 2 O at 2.35 Å and 4 Ge at 3.33 Å. At a charge of −1, with three unpaired electrons and 97% of the atoms' spin on one Fe, it has 2 O at 2.25 Å and 4 Ge at 3.36 to 3.39 Å, where Ca had 2 O at 2.35 Å and 4 Ge at 3.33 Å.", "Another form of this crystal is 2 meV per atom lower, so this one may be unstable to a distortion that this supercell can't hold.", "The remaining notes are on the crystal's structure and ground state.", "In r²SCAN, a gap as narrow as this crystal's is often half the real one, or less."]}, "run_times": {"this_property": ["Our DFT code, r²SCAN single point (5 atoms, 5×5×5 k-mesh): 4 s on 4 vCPUs (AMD EPYC).", "Our DFT code, HSE06 single point (5 atoms, 128 k-points): 9 s on 16 vCPUs (AMD EPYC).", "Our DFT code, HSE06 single point with band energies (5 atoms, 128 k-points, bands at 2 k-points): 20 s on 16 vCPUs (AMD EPYC).", "Our DFT code, r²SCAN single point with band energies (5 atoms, 256 k-points, bands at 4 k-points): 6 s on 4 vCPUs (AMD EPYC).", "Our DFT code, r²SCAN DFPT permittivity and Born charges with their ground state (5 atoms, 5×5×5 k-mesh): 36 s on 4 vCPUs (AMD EPYC).", "Our DFT code, r²SCAN DFPT Γ-point phonons with their ground state (5 atoms, 5×5×5 k-mesh): 2.2 min on 4 vCPUs (AMD EPYC).", "pydefect, finite-size charge corrections, 40 runs: 2 to 3 s each on 4 vCPUs, summing to 82 s.", "Our DFT code, HSE06 single point of the perfect supercell for the step to the valence-band top (50 atoms, 1 k-point): 27 s on 16 vCPUs (Intel Xeon).", "Our DFT code, HSE06 single point with band edges for the step to the valence-band top (5 atoms, 216 k-points): 9 s on 16 vCPUs (Intel Xeon).", "Its runs, timed or not, include those on the perfect crystal, and the semilocal search for the defect's structures."]}}